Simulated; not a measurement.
{"formula": "C15H10BrFO2S", "space_group": "P-1", "property": "Bader charges", "method": {"name": "r²SCAN+rVV10, with Bader's analysis of the density", "program": "our DFT code", "known_error": "In our tests on over 100 crystals, our DFT code's and VASP's mean charges of an element differed by 0.01 e in the median, and by about 0.3 e at most, in perchlorates, where our DFT code's match a calculation with all the electrons."}, "notes": ["Sites are numbered by element in the order of the structure's list, and are given only where an element's atoms differ by 0.05 e or more.", "A Bader charge is not an oxidation state: in a salt it's usually smaller, and in an alloy it also counts how the atoms share the space.", "Our own script averages the atoms' charges, and gives any maximum of the density on a bond between two like atoms of a non-metal or metalloid to those atoms.", "The remaining notes are on the crystal's structure and ground state.", "In a crystal of molecules, the gap in r²SCAN+rVV10 was typically 35 to 45% narrower than by G₀W₀ in our tests."], "values": {"mean_charges_e": {"C": 0.07, "H": 0.08, "O": -1.24, "S": 1.41, "Br": -0.07, "F": -0.7}, "charges_of_unlike_sites_e": {"C1": 0.47, "C2": -0.03, "C3": -0.02, "C4": 0.04, "C5": -0.16, "C6": 0.01, "C7": 0.04, "C8": -0.03, "C9": 0.46, "C10": 0.44, "C11": 0.02, "C12": -0.11, "C13": -0.19, "C14": 0.04, "C15": 0.02, "H1": 0.1, "H2": 0.06, "H3": 0.13, "H4": 0.06, "H5": 0.05, "H6": 0.08, "H7": 0.12, "H8": 0.07, "H9": 0.07, "H10": 0.11, "O1": -1.15, "O2": -1.33}, "mean_basin_volumes_Å3": {"C": 10.4, "H": 6.5, "O": 15.0, "S": 15.9, "Br": 34.8, "F": 13.7}}, "structure": {"cell": {"a": 7.866, "b": 8.063, "c": 10.806, "alpha": 92.9, "beta": 94.97, "gamma": 110.47}, "sites": [["C", "2i", 0.0114, 0.264, 0.4704], ["C", "2i", 0.025, 0.2488, 0.2419], ["C", "2i", 0.0387, 0.8376, 0.8763], ["C", "2i", 0.0578, 0.8239, 0.6534], ["C", "2i", 0.0617, 0.7321, 0.4189], ["C", "2i", 0.0853, 0.3768, 0.6714], ["C", "2i", 0.1036, 0.4293, 0.7985], ["C", "2i", 0.1857, 0.9983, 0.8931], ["C", "2i", 0.2011, 0.9874, 0.6743], ["C", "2i", 0.2387, 0.4335, 0.606], ["C", "2i", 0.267, 0.0757, 0.7909], ["C", "2i", 0.2761, 0.5358, 0.8523], ["C", "2i", 0.2999, 0.9861, 0.3012], ["C", "2i", 0.4106, 0.5413, 0.6591], ["C", "2i", 0.4278, 0.5927, 0.7855], ["H", "2i", -0.0117, 0.391, 0.8523], ["H", "2i", 0.0247, 0.2231, 0.0441], ["H", "2i", 0.1371, 0.3757, 0.2552], ["H", "2i", 0.1954, 0.9339, 0.2217], ["H", "2i", 0.2376, 0.0644, 0.9857], ["H", "2i", 0.2758, 0.0899, 0.3572], ["H", "2i", 0.3786, 0.2025, 0.7991], ["H", "2i", 0.4357, 0.0356, 0.2703], ["H", "2i", 0.4402, 0.326, 0.1668], ["H", "2i", 0.4727, 0.4201, 0.3934], ["O", "2i", 0.1941, 0.3648, 0.4847], ["O", "2i", 0.3173, 0.6675, 0.3068], ["S", "2i", 0.2963, 0.8064, 0.3954], ["Br", "2i", 0.3087, 0.6063, 0.026], ["F", "2i", 0.2761, 0.068, 0.5754]], "relaxed_in": "r²SCAN+rVV10", "starting_structure": "a measured one from the Crystallography Open Database"}, "ground_state": {"method": "r²SCAN+rVV10", "program": "our DFT code", "energy_above_hull_meV_per_atom": 273, "magnetic_order": "none"}, "run_times": {"this_property": ["Our DFT code, r²SCAN+rVV10 single point with Bader charges (60 atoms, 64 k-points): 69 s on 16 vCPUs (Intel Xeon)."]}}